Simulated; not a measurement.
{"formula": "FrKTe5", "space_group": "Cm", "property": "relaxed structure and formation energy", "method": {"name": "r²SCAN+rVV10", "program": "dft", "known_error": "On compounds with a large volume per atom in our tests, it missed measured formation enthalpies by 0.06 eV per atom and volumes by 1.7% on average."}, "notes": ["A learned potential took the relaxation's first steps, and DFT finished it. No distortion of lower symmetry was looked for, except any that an order of spins or orbitals brings, so the crystal may be unstable against one.", "The values with spin–orbit coupling rest on a further run, with no atom moved. All the others leave it out.", "The hull is built from a list of measured and predicted phases of these elements, in the same method. Most of those were relaxed by a learned potential and then loosely by DFT, which in a few left the potential's cell as it was.", "A label such as Te1 counts that element's sites, in the structure's order.", "The formation energy is relative to bcc Fr (a calculated form, as the solid has never been made), bcc K and trigonal Te.", "Our list of phases has no other structure of this formula, so none was compared.", "Nearly all the compounds of Fr from which the hull is built are copies of like elements' compounds, so a missing competing phase is likelier than usual.", "Francium has no stable isotope, so this crystal is radioactive.", "Without spin–orbit coupling, a narrow gap in r²SCAN+rVV10 of a compound of Sb, Te, Hg or Tl can be too wide as well as too narrow."], "caution": "Some of these results are doubtful; see the notes after them.", "values": {"formation_energy_eV_per_atom": -0.614, "energy_above_hull_meV_per_atom": 19, "band_gap_eV": 0.6, "gap_is_direct": false, "least_direct_gap_eV": 0.83, "density_g_per_cm3": 5.3, "volume_Å3_per_atom": 40.32, "magnetic_order": "none", "formation_energy_with_spin_orbit_eV_per_atom": -0.613, "band_gap_with_spin_orbit_eV": 0.52, "least_direct_gap_with_spin_orbit_eV": 0.79, "dimensions_of_bonding": 3, "is_polar": true, "nearest_neighbours_Å": {"Te–Te": 2.79, "K–Te": 3.74, "Fr–Te": 3.79}, "neighbours": {"Fr": "9 Te at 3.79 to 3.99 Å [2 more Te at 4.82 Å]", "K": "9 Te at 3.74 to 3.91 Å", "Te1": "4 Te (2 at 3.02 and 2 at 3.08 Å), 1 Fr at 3.88 Å and 1 K at 3.89 Å", "Te2": "2 Te at 2.79 and 3.02 Å (104° apart), 2 K at 3.74 and 3.91 Å and 2 Fr at 3.85 and 3.99 Å", "Te3": "2 Te at 2.79 and 3.08 Å (100° apart), 2 Fr at 3.79 and 3.88 Å and 2 K at 3.83 and 3.88 Å"}, "lowest_mixture_of_other_formulas": [{"formula": "Fr2Te5", "space_group": "Cmcm", "share_of_atoms": 0.5, "formation_energy_eV_per_atom": -0.648, "structure_is_by_analogy": true}, {"formula": "K2Te5", "space_group": "C2/m", "share_of_atoms": 0.5, "formation_energy_eV_per_atom": -0.619, "structure_is_by_analogy": true}], "energy_above_that_mixture_meV_per_atom": 19}, "structure": {"cell": {"a": 11.958, "b": 9.246, "c": 5.754, "beta": 117.47}, "sites": [["Fr", "2a", 0, 0, 0], ["K", "2a", 0.3653, 0, 0.7165], ["Te", "2a", 0.6821, 0, 0.3607], ["Te", "4b", 0.0927, 0.2679, 0.6058], ["Te", "4b", 0.2773, 0.2587, 0.1272]], "relaxed_in": "r²SCAN+rVV10", "before_relaxation": {"source": "a guess, made by putting other elements into another crystal's structure, with its cell estimated from like compounds, by learned potentials and a fit to DFT's volumes", "space_group": "Cm", "cell": {"a": 11.835, "b": 9.434, "c": 5.849, "beta": 117.6}, "sites": [["Fr", "2a", 0, 0, 0], ["K", "2a", 0.3582, 0, 0.7212], ["Te", "2a", 0.679, 0, 0.3633], ["Te", "4b", 0.0887, 0.2689, 0.6069], ["Te", "4b", 0.2777, 0.2615, 0.1312]]}}, "notes_on_the_results": {"notes": ["With a gap as narrow as this crystal's, r²SCAN+rVV10 can put the wrong valley lowest, as it does in Ge.", "The relaxed crystal is itself among the listed phases, one built by analogy with a form of CsKTe₅.", "No moments survive from a start with parallel spins.", "The band gap is indirect, from Γ to a point near k = (0.9, 0.38, −0.44). The least direct gap lies at Γ. Here k is in the reciprocal axes of the conventional cell."]}, "run_times": {"relaxation_and_ground_state": ["The learned potential PET-MAD, first guess at the structure, which DFT may not use (7 atoms): 13 s on 4 vCPUs (Intel Xeon).", "r²SCAN+rVV10 single point, 2 runs (7 atoms): 59 s (45 k-points) and 1.7 min (32 k-points, spin-polarised) on 4 vCPUs (Intel Xeon).", "r²SCAN+rVV10 relaxation, 2 runs (7 atoms): 2.2 min (147 k-points, 6 steps) and 2.8 min (75 k-points, 12 steps) on 16 vCPUs (Intel Xeon).", "r²SCAN+rVV10 single point with band energies, 3 runs (7 atoms, 105 k-points): from 28 s (bands at 68 k-points) to 55 s (bands at 163 k-points) on 16 vCPUs (Intel Xeon), summing to 2.1 min.", "r²SCAN+rVV10 single point with band energies (7 atoms, 105 k-points, bands at 17 k-points): 91 s on 4 vCPUs (Intel Xeon).", "r²SCAN+rVV10+SOC single point with band energies (7 atoms, 45 k-points, bands at 12 k-points): 70 s on 16 vCPUs (Intel Xeon).", "Together these used 2.5 vCPU-hours."]}}